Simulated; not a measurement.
{"step": "Mo(NH)Cl4* → MoNCl4* + H*", "face": "β-Mo₂N(001)", "about": "Part of a network of reactions for the thermal atomic layer deposition of Mo2N on itself. The slab was cut from the crystal at rev-vdW-DF2's lattice (a = 4.244, c = 7.987 Å), and is 10.3 Å thick, with its lowest 67% of atoms held and Mo and N outermost. In rev-vdW-DF2 it had the lowest surface energy of 12 endings with the film's own formula, of 8 low-index faces that aren't polar, each in its smallest cell. In rev-vdW-DF2's tests of this slab with Cl, CO and an adatom, a finer k-mesh than the energies' moved an energy of adsorption by up to 0.03 eV (1.3%), a wider cell (where the site was the same) by 0.01 eV (0.4%), and more held layers by 0.01 eV (0.6%), where the percentages are of those energies' mean size. In rev-vdW-DF2 3.5% of the bulk crystal's phonon modes are imaginary, down to 125i cm⁻¹, so it may distort, though this slab didn't. By that functional's static energies this ending would take up more N wherever the film is stable, so a lone fragment here binds to a face that would probably be partly covered. Vibrations are taken on a rigid slab, so by the reduced mass the stretch of a bond to one of its N, other than H's, can be a quarter or more too low. The film is taken to be this form of the crystal, though it may grow in another, or be amorphous.", "method": "Plane-wave PAW DFT in our DFT code. rev-vdW-DF2 made the structures and vibrations, from starts that learned potentials proposed, and r²SCAN+rVV10, optB88-vdW and RPBE are single points on those structures. optB88-vdW is close kin to rev-vdW-DF2, so their agreement shows little, and RPBE has no dispersion, so it binds large fragments too weakly. A star marks what is adsorbed. Each fragment is alone in its cell on a clean face, where a film that grows is crowded and rough. Energies are electronic, with no zero-point energy unless they say so. The slab is Mo72N36, with its lowest 72 atoms held, in a cell of 1.08 nm² by 27.5 Å, with a dipole correction. Its k-mesh is 2×2 shifted for structures and 3×3 shifted for energies, which are extrapolated from a Gaussian smearing of 0.2 eV. Each energy had a search for lower electronic states. rev-vdW-DF2's also tested for a magnet, and the other methods have spin only where it found one. Wavenumbers are with the slab held still, so by the reduced mass the stretch of a bond to one of its atoms is too low, by up to about half where that atom is much the lighter. Reactants and products are each at their lowest found, and apart, from runs that aren't among those timed here. Atoms count as bonded within 1.22 times the sum of their covalent radii plus 0.1 Å, and hollows of different stacking aren't told apart.", "search": "The learned potential PET-MAD began 36 scans and 80 guesses with the bonds half made, and refined the lowest. Another learned potential climbed from 32 copies of the lowest tops. DFT tried 1 of the lowest paths, and a lower one may exist. Moves between sites and conformers are taken to be faster than the step. One calculator jumped between all these structures, which is the likely cause of any warning on its trajectory's energy.", "known_errors": ["Against 15 barriers of small molecules on Ru, Rh, Ir and NiAl, derived from measurements (three are those of functionals that match molecular beams, one of them RPBE), the mean absolute error was 0.41 eV (46% of the mean size) in rev-vdW-DF2, 0.50 (55%) in r²SCAN+rVV10, 0.35 (39%) in optB88-vdW and 0.16 (18%) in RPBE. On average rev-vdW-DF2 put the 7 from the gas 0.56 eV (77%) too low, the 5 splittings on the surface 0.29 eV (31%) too low and the 3 recombinations 0.28 eV (22%) too high. In rev-vdW-DF2, 29 differences between them of over 0.2 eV (0.87 on average) were 58% off, and 86% had the right sign. So rev-vdW-DF2 missed our pass mark (0.2 eV and 25%, with differences under 50% off and 85% right in sign). RPBE met it. Trends between faces are barely tested. No measured case had a halogen, a precursor or a large ligand, or was on Mo or a silicide.", "In all 26 whole reactions that were checked against tabulated enthalpies (of metal halides, carbonyls and RuO₄), all four methods put the way from the gaseous precursor to the film too far uphill, by a mean 1.6 to 1.9 eV a molecule (47% to 57% of the mean size). Their spread doesn't show this error, and how it's shared among the steps is unknown.", "A random 162 steps were searched again on PET-MAD alone, about three times as hard and from another seed. In rev-vdW-DF2 its top was over 0.1 eV lower (about 14% of a typical barrier) in 24, and that much higher in 11. Only 10 of the lower ones were converged saddles that lead to the products, and those were at most 0.5 eV lower.", "As a test of the program alone, VASP made r²SCAN+rVV10 single points on the same structures for 1099 steps of smaller fragments without spin. Its barriers differed from our DFT code's by a mean 0.004 eV (0.6% of their mean size), and by at most 0.03."], "outcome": "On the lowest proposed path DFT couldn't converge this step's saddle, so the barrier is only an estimate, which may be too high or too low. The top is no stationary point: DFT relaxed it with its reacting coordinates held where PET-MAD's path was highest, and with springs on any other bond within the adsorbate that was about to part. ", "reaction_energy_eV": {"rev-vdW-DF2": 0.32, "r²SCAN+rVV10": 0.36, "optB88-vdW": 0.31, "RPBE": 0.27, "range": "0.09 eV, 29% of their mean size (0.05 eV without RPBE)", "signs": "agree"}, "in_rev-vdW-DF2": {"apart": {"Mo(NH)Cl4*": "Mo to 4 Mo; Cl to 1 Mo (×3); N to 1 Mo", "MoNCl4*": "Mo to 4 Mo; Cl to 1 Mo (×3); N to 1 Mo", "H*": "H to 4 Mo"}, "at_the_top": {"bonds_to_the_slab_Å": {"Mo1–Mo(s)": [2.94, 3.05, 3.15, 3.23], "Cl2–Mo(s)": [2.39], "Cl4–Mo(s)": [2.43], "Cl5–Mo(s)": [2.44], "N6–Mo(s)": [2.1], "H7–Mo(s)": [1.8]}, "own_bonds_Å": {"Mo1–Cl2": 2.85, "Mo1–Cl3": 2.34, "Mo1–Cl4": 2.46, "Mo1–Cl5": 2.45, "Mo1–N6": 1.73}, "bader_charge_e": -1.59, "bader_charges_e": {"Mo1": 1.52, "Cl2": -0.58, "Cl3": -0.49, "Cl4": -0.53, "Cl5": -0.53, "N6": -0.9, "H7": -0.08}, "work_function_eV": {"clean": 4.15, "with_it": 5.54}, "d_band_centre_of_the_bonded_atoms_when_clean_eV": -0.3, "largest_move_of_a_slab_atom_Å": 0.17, "wavenumbers_cm-1": "1024i 51 54 84 101 107 117 125 135 146 229 234 251 270 283 287 342 363 443 831 1437", "structure_Å": "Mo1 0.00 0.00 2.03; Cl2 -1.97 2.06 2.14; Cl3 -0.24 0.21 4.35; Cl4 1.54 1.91 2.18; Cl5 -1.92 -1.52 2.14; N6 1.22 -1.22 1.89; H7 1.86 -2.41 1.13; Mo(s) 1.36 1.72 -0.24; Mo(s) -1.61 -1.22 -0.26; Mo(s) 1.42 -1.28 -0.20; Mo(s) -1.60 1.72 -0.20"}}, "notes": ["Past the top further bonds part, to give MoNCl3* + Cl* + H*, so the path doesn't end at the equation's products, and any backward rate follows only from detailed balance."], "run_times": ["a search for a fragment's poses with the learned potential PET-MAD (115 atoms): 762 s on 16 vCPUs (AMD EPYC).", "a search for a step's saddles with the learned potential PET-MAD (115 atoms): 4,279 s on 16 vCPUs (Intel Xeon).", "rev-vdW-DF2 search for a saddle and its ends in our DFT code, with the learned potential PET-MAD choosing the steps (115 atoms): 5,889 s on 16 vCPUs (AMD EPYC).", "rev-vdW-DF2 relaxation of a slab in our DFT code (108 atoms): 56 s on 16 vCPUs (AMD EPYC).", "rev-vdW-DF2 single point on a slab in our DFT code, with a search for lower electronic states, 3 runs (108 to 115 atoms): 31 to 1,487 s each on 16 vCPUs (AMD EPYC, Intel Xeon).", "r²SCAN+rVV10 single point on a slab in our DFT code, with a search for lower electronic states, 2 runs (108 to 115 atoms): 227 to 750 s each on 16 vCPUs (AMD EPYC, Intel Xeon).", "optB88-vdW single point on a slab in our DFT code, with a search for lower electronic states, 2 runs (108 to 115 atoms): 76 to 95 s each on 16 vCPUs (AMD EPYC, Intel Xeon).", "RPBE single point on a slab in our DFT code, with a search for lower electronic states, 2 runs (108 to 115 atoms): 62 to 122 s each on 16 vCPUs (AMD EPYC, Intel Xeon).", "searches for saddles and their ends with a learned potential, and not DFT (115 atoms): 36 s on one shared H100.", "rev-vdW-DF2 force constants of an adsorbate by finite differences in our DFT code, 2 runs (115 atoms): 279 to 658 s each on 16 vCPUs (AMD EPYC)."]}